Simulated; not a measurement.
{"formula": "MgGeO3", "space_group": "C2/c", "property": "point defect", "of": {"defect": "Fe on Mg's site", "site": ["Mg", "4e", 0, 0.0926, 0.25]}, "method": {"name": "r²SCAN supercell at one k-point, searched from several starting structures in PBEsol, relaxed in VASP, given its energies by single points in our DFT code, corrected for its size, and set against HSE06's band edges", "program": "VASP 6.6.1 for the supercells' structures, with our DFT code for their energies, our DFT code for the band edges and the permittivity, and pydefect 0.10.1 for the correction", "known_error": "Twenty-nine levels of Ti to Cu, nearly all in tetrahedral semiconductors, were 0.2 eV from measured ones on average, but both in gaps of over 3.5 eV were 0.8 too high; formation energies were 0.5 eV off for Schottky and Frenkel pairs, nearly all in halides, and a like calculation of neutral oxygen vacancies was 0.8 eV off. All those tests but the oxygen vacancies' had VASP's energies for the supercells, and not our DFT code's. The cells weren't relaxed again in our DFT code, which would usually change the energies only slightly. A capture's relaxation and emission peak are more sensitive to that."}, "notes": ["The remaining notes are on the crystal's structure and ground state.", "The gap in r²SCAN is typically 20 to 30% too narrow, by our tests."], "caution": "Some of these results are doubtful; see the notes after them.", "structure": {"cell": {"a": 9.604, "b": 8.931, "c": 5.163, "beta": 100.84}, "sites": [["Mg", "4e", 0, 0.0926, 0.25], ["Mg", "4e", 0, 0.7305, 0.25], ["Ge", "8f", 0.1997, 0.4052, 0.29], ["O", "8f", 0.116, 0.0904, 0.6309], ["O", "8f", 0.1172, 0.2566, 0.1182], ["O", "8f", 0.1389, 0.4302, 0.5981]], "relaxed_in": "r²SCAN", "starting_structure": "a measured one from the Crystallography Open Database"}, "values": {"host_band_gap_eV": 4.59, "stable_charges": [2, 1, 0], "transition_levels": [{"charges": "+2/+1", "above_valence_band_eV": 0.03, "below_conduction_band_eV": 4.56}, {"charges": "+1/0", "above_valence_band_eV": 3.0, "below_conduction_band_eV": 1.59}], "formation_energy_with_fermi_level_at_valence_band_top_eV": {"+2": -2.61, "+1": -2.58, "0": 0.42}, "formation_energy_with_fermi_level_in_mid_gap_eV": -0.29, "growth_for_these_energies": {"favours_the_defect": "most", "chemical_potentials_from_elements_at_0_K_eV": {"Fe": -0.19, "Mg": -3.58}, "in_equilibrium_with": ["elemental Ge", "solid GeO₂ from the Materials Project", "solid Fe₃O₄ from the Materials Project"]}, "unpaired_electrons": {"+2": 4, "+1": 5, "0": 4}, "capture_of_a_carrier": {"charge_before": 0, "captures": "hole", "zero_phonon_line_eV": 3.0, "relaxation_energy_eV": 0.77, "mean_phonon_energy_meV": 81, "huang_rhys_factor": 9.4, "classical_barrier_to_nonradiative_capture_eV": 1.62, "emission_peak_if_radiative_eV": 2.23, "emission_width_at_300_K_eV": 0.61}}, "ground_state": {"method": "r²SCAN", "program": "our DFT code", "energy_above_hull_meV_per_atom": 0, "magnetic_order": "none"}, "notes_on_the_results": {"notes": ["Charges from +4 to −2 were calculated, in a supercell of 80 atoms whose images lie 10.0 Å apart. There, at one mean-value k-point, away from Γ, VASP relaxed 34 defect structures with PBEsol, and then, with r²SCAN, the best at each charge that the defect held. A relaxation stops, often at its first step in the second functional, once it is predicted to gain under 4 meV more in the first or 8 meV in the second, and that gain is counted. One that runs out of steps may have up to 50 meV left. The size correction (after Kumagai and Oba) uses a static permittivity of 7.5 to 9.0 by axis. Of two sites it is on the one that is lowest at a charge of 0, by 0.37 eV in PBEsol. Its other charges were started only there, and on another site its levels may differ.", "Aligned by the mean electrostatic potential, HSE06's valence-band top lies 0.84 eV below r²SCAN's, and its conduction-band bottom 0.30 eV above r²SCAN's, whose gap is 3.45 eV with the supercell's settings. Unless it is said below, a deep level stays put while those edges move, so its depth changes by that edge's shift.", "The formation energies and levels are from single points in our DFT code with r²SCAN, at the same k-point, on the structures that VASP relaxed: the perfect cell's and the defect's at charges of +4, +3, +2, +1 and 0. The elements' energies are our DFT code's too, as the chemical potentials are. The structures, the spins, the orbitals that decide which states count and the relaxation that follows a capture are VASP's. So are r²SCAN's own gap and band edges above, and the energy by which the perfect crystal traps a carrier, which therefore compares only roughly with the energies here. Any other structure's energy is VASP's, plus the two codes' difference at the nearest of those charges.", "At a charge of 0, with four unpaired electrons and 93% of the atoms' spin on one Fe, it has 6 O at 2.04 to 2.16 Å, where Mg had 6 O at 2.04 to 2.13 Å. At a charge of +1, with five unpaired electrons and 86% of the atoms' spin on one Fe, it has 6 O at 1.97 to 2.09 Å, where Mg had 6 O at 2.04 to 2.13 Å. At a charge of +2, with four unpaired electrons and 89% of the atoms' spin on one Fe, it has 6 O at 1.88 to 2.04 Å, where Mg had 6 O at 2.04 to 2.13 Å.", "At a charge of 0 the defect can capture a hole from the valence-band top, which frees 3.00 eV. The atoms then move, by 1.0 amu^½ Å in mass-weighted distance, and give 0.77 eV to phonons, so the emission peaks at 2.23 eV. Of that relaxation, 0.37 eV is the correction for the cell's size, mostly for the ions' polarisation beyond it. The motion and its forces are only those within the cell. By the forces that set off that motion, the phonons' mean energy is 81 meV, and so the Huang–Rhys factor is 9.4. That makes the band 0.59 eV wide at half its height in the cold, and 0.61 eV at 300 K. The two states' parabolas cross 1.6 eV up, which is the classical barrier to capture without light. Any error in HSE06's gap passes into these energies. Stiff modes rule the phonons' mean energy, so the Huang–Rhys factor is a lower bound. This isn't the light of a transition within Fe's own d or f shells, which wasn't calculated. The hole is taken from its band's edge, though by this method it first traps itself in this crystal, by 0.70 eV, which would lower the zero-phonon line by as much. In our tests in GaN, this method's emission peaks were 0.15 to 0.9 eV too low.", "Where Fe has a partly filled d or f shell, its levels are less sure, since r²SCAN misplaces such a shell. That near the valence-band top, and at so high a charge, (+2/+1) may not lie in the gap at all, given the error of the correction for the cell's size.", "These numbers aren't settled, and are only for information. With the Fermi level at the valence-band top, the formation energy came out at −2.08 eV at a charge of +3.", "With the Fermi level at the valence-band top, the formation energy is 1.97 eV at a charge of +4. By these runs that charge is never stable, and in a larger cell the defect may not keep it.", "O₂ is taken as no richer than at 1000 K and 1 bar, and all else is at 0 K. With the Fermi level less than 2.58 eV above the valence-band top its energy is below zero, so it would form until it had pushed the Fermi level back.", "The level (+2/+1) lies inside r²SCAN's own valence band, and would leave the gap if it moved with that edge to HSE06's. By this method, the last hole at a charge of +2 is bound hardly more deeply, if at all, than one that traps itself in the perfect crystal, which gains 0.70 eV with its self-interaction avoided. So it may belong or pass to the host, and that charge may not be stable. An electron that might trap itself beside it wasn't sought. Only the nearest neighbours are listed, so longer bonds may be left out. HSE06 often makes so wide a gap too narrow, by a few tenths of an eV or, in the widest, by over 2 eV, so levels may lie further from one edge or both than is given, and one just inside the true gap may be missed. The edges' error also passes into the formation energies of charged states, and of those with a shallow or localised carrier."]}, "run_times": {"this_property": ["Our DFT code, r²SCAN single point, 7 runs: from 9 s (20 atoms, 48 k-points) to 64 s (80 atoms, 1 k-point, spin-polarised, charged cell) on 4 vCPUs, summing to 4.7 min.", "Our DFT code, HSE06 single point with band energies (20 atoms, 30 k-points, bands at 1 k-point): 48 s on 16 vCPUs (AMD EPYC).", "Our DFT code, r²SCAN single point with band energies (20 atoms, 90 k-points, bands at 4 k-points): 15 s on 4 vCPUs (AMD EPYC).", "Our DFT code, r²SCAN DFPT Γ-point phonons, permittivity and Born charges with their ground state (20 atoms, 48 k-points, further k-points of its own for the field's response): 42 s on 16 vCPUs (AMD EPYC).", "pydefect, finite-size charge corrections, 38 runs: 2 to 4 s each on 4 vCPUs, summing to 89 s.", "Its runs, timed or not, include those on the perfect crystal, and any on an element, but not those behind its hull of competing phases."]}}